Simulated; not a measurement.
{"formula": "Ba2NiNbO6", "space_group": "Fm-3m", "property": "magnetic moments under pressure", "method": {"name": "r²SCAN+U (U = 2.4 eV on Ni), from cells of slightly less and more volume with the shape and atoms relaxed, at 0 K", "program": "dft", "known_error": "In our tests of r²SCAN on three strongly magnetic metals, the net moment's fall with pressure was within 12% of the measured one in two of them, but three times too small in YFe₂, and in 29 crystals whose d ln m/d ln V was 1 or more, another meta-GGA found no magnetic order in half, and typically differed by a factor of two in the rest."}, "notes": ["The remaining notes are on the crystal's structure and ground state.", "r²SCAN+U can choose the wrong magnetic order, or give one to a crystal that really has none."], "caution": "The crystal's structure or ground state is in some doubt; see the notes after the results.", "structure": {"cell": {"a": 8.056}, "sites": [["Ba", "8c", 0.25, 0.25, 0.25], ["Ni", "4a", 0, 0, 0], ["Nb", "4b", 0.5, 0.5, 0.5], ["O", "24e", 0.2527, 0, 0]], "relaxed_in": "r²SCAN+U (U = 2.4 eV on Ni)", "starting_structure": "a calculated one from the Alexandria database"}, "values": {"log_moment_slope_with_log_volume": 2.12, "hydrostatic_bulk_modulus_GPa": 139}, "ground_state": {"method": "r²SCAN+U", "program": "dft", "energy_above_hull_meV_per_atom": 66, "magnetic_order": "ferromagnetic", "kind_of_order_is_decided_in_this_method": false}, "notes_on_the_results": {"notes": ["With 2% less and more volume (steps of 0.02 in ln V), and the shape and atoms relaxed, in the same magnetic order, the pressure changes by +2.92 and −2.62 GPa, which is a bulk modulus of 139 GPa.", "The integral of the spin density's size, which is 0.20 μB per atom, changes by −4.24% when squeezed and by +4.25% when stretched, so d ln m/d ln V is 2.12. The net moment doesn't change.", "The remaining notes are on the crystal's structure and ground state.", "The magnetic order is undecided, since the lowest states are too close to rank with confidence.", "The crystal comes out as a metal with its U, which suits insulators: a U favours moments, and an order of charges or orbitals that would open a gap can be missed."]}, "run_times": {"this_property": ["r²SCAN+U relaxation in a fixed cell, 3 runs (10 atoms, 9×9×9 k-mesh, spin-polarised): from 12 s (2 steps) to 22 s (3 steps) on 16 vCPUs (Intel Xeon), summing to 49 s."]}}